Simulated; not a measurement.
{"material": "amorphous Ge₃₉Te₃₂Se₂₉", "nominal_atomic_percent": {"Ge": 39.0, "Se": 29.0, "Te": 32.0}, "how_its_cells_were_made": "A learned potential (a NEP) cooled 6 melts of about 100 atoms (starting temperature 1200 K) at 0.7 K/ps, under 0.3 GPa, and another, PET-MAD, annealed them. VASP, in r²SCAN+rVV10 without spin, then relaxed each glass's atoms and volume at 0 K. The melts were cooled under a load, which was chosen to bring six trial glasses near their measured densities. So fast a quench leaves more disorder than a real glass has, and the composition may really crystallise or unmix.", "cell": "Number 4 of 6. One cell's values scatter about the glass's.", "atoms_in_the_cell": {"Ge": 39, "Se": 29, "Te": 32}, "structure": {"method": "A learned potential's quench, last relaxed in r²SCAN+rVV10 by our DFT code.", "cubic_cell_side_angstrom": 14.598, "positions_angstrom": {"Ge": [[13.93, 11.46, 12.01], [1.88, 12.13, 3.47], [12.2, 6.64, 11.62], [0.89, 12.59, 8.96], [2.63, 9.07, 4.17], [11.59, 9.41, 2.79], [11.09, 9.18, 6.87], [8.1, 9.35, 0.55], [10.2, 7.8, 3.95], [8.46, 11.86, 3.84], [6.23, 4.39, 8.12], [12.11, 0.96, 13.51], [8.86, 5.38, 11.79], [8.86, 2.09, 13.12], [5.47, 10.59, 12.38], [11.99, 12.03, 9.18], [14.33, 7.13, 14.17], [11.19, 0.92, 2.22], [1.63, 0.47, 2.0], [13.93, 7.94, 5.35], [6.39, 12.53, 8.99], [5.19, 5.94, 4.76], [13.16, 14.01, 6.28], [3.38, 3.24, 9.98], [12.81, 4.26, 8.73], [3.17, 2.86, 5.94], [4.1, 2.71, 13.44], [4.07, 3.01, 2.45], [6.87, 6.95, 11.2], [14.4, 7.82, 11.8], [3.09, 11.79, 9.75], [9.24, 13.6, 7.26], [10.56, 5.84, 0.47], [5.73, 14.2, 5.46], [7.19, 1.52, 11.28], [6.15, 10.35, 10.04], [13.6, 13.73, 0.35], [2.39, 5.38, 13.08], [8.66, 0.72, 4.37]], "Se": [[12.59, 2.41, 0.9], [4.94, 1.56, 0.72], [9.54, 2.52, 3.22], [11.66, 11.16, 11.37], [1.69, 2.78, 2.59], [3.46, 13.82, 2.89], [10.12, 11.17, 8.01], [13.89, 11.01, 8.15], [5.15, 2.36, 4.42], [6.23, 10.6, 1.58], [10.8, 2.47, 11.83], [1.27, 14.59, 14.33], [4.33, 13.66, 8.85], [7.6, 1.18, 6.41], [1.12, 7.2, 3.98], [0.84, 9.8, 11.16], [4.75, 4.99, 13.22], [3.38, 5.35, 6.13], [2.19, 10.22, 2.1], [4.72, 1.35, 11.52], [11.33, 6.01, 9.5], [10.23, 13.52, 4.87], [1.6, 6.4, 11.07], [1.87, 6.63, 0.42], [1.75, 3.06, 13.26], [7.05, 13.99, 3.18], [0.11, 13.54, 11.04], [4.76, 2.46, 7.98], [9.04, 9.07, 5.54]], "Te": [[6.96, 11.95, 14.1], [8.52, 6.88, 2.25], [1.26, 1.78, 9.14], [10.19, 11.17, 1.54], [11.16, 2.94, 7.13], [12.8, 7.34, 1.65], [11.94, 6.19, 5.15], [8.14, 3.38, 9.62], [13.07, 4.91, 13.4], [4.85, 5.46, 2.22], [8.19, 8.84, 9.92], [13.91, 2.99, 10.7], [7.93, 4.29, 14.13], [8.11, 13.75, 10.54], [2.26, 11.12, 5.84], [11.87, 14.57, 8.65], [0.27, 5.1, 7.31], [5.17, 8.54, 4.56], [0.09, 7.78, 7.85], [3.98, 9.51, 8.9], [14.04, 11.1, 14.52], [13.09, 2.01, 5.41], [1.33, 14.08, 6.86], [5.0, 6.28, 9.39], [14.27, 13.64, 3.15], [12.96, 10.38, 4.82], [10.24, 7.72, 13.03], [3.32, 12.04, 12.35], [5.55, 8.14, 13.23], [9.66, 0.04, 14.52], [7.43, 5.16, 5.93], [6.98, 11.84, 6.55]]}}, "density": {"method": "The volume that VASP's r²SCAN+rVV10 gave after the learned potential's quench.", "known_error": "It was about 4% under the measured density in 32 chalcogenide glasses and films.", "g_per_cm3": 4.91}, "thermal_conductivity": {"method": "Calculated by the harmonic theory of Allen and Feldman, in r²SCAN+rVV10 without spin, by our plane-wave PAW DFT code. That relaxed the cell's atoms again at its volume, to 0.003 eV/Å, and found its force constants by perturbation theory, at 300 eV and Γ. They were interpolated to 4×4×4 wavevectors, with the long-ranged forces of the Born charges. A mode's diffusivity sums its couplings to the others by the heat flux, and we gave that sum's delta function a Gaussian's standard deviation of 0.35 meV, which is four spacings of the lower half of the modes. The modes have Bose–Einstein statistics, and the structure is frozen at every temperature. Anharmonicity, the long free paths of sound waves, any electrons' heat and a film's interfaces are left out.", "known_error": "It usually reads low, and it failed its check on changes. For about 35 chalcogenide glasses and films at room temperature, it gave a median of about 0.75 of the measured value, and 0.6 to 1.15 for eight in ten. Most bulk selenides read about 0.7, as did Ge₂Sb₂Te₅, the best-measured film, while one laboratory's films and two Te-rich glasses mostly read high. It followed the changes among bulk Ge–Ga–Se glasses, but among like tellurides it did worse than assuming none. Other temperatures are unchecked, and many such glasses soften or crystallise below 600 K.", "at_300_k_w_per_m_k": 0.138, "along_x_y_and_z_at_300_k_w_per_m_k": [0.127, 0.142, 0.146], "by_temperature_w_per_m_k": {"100 K": 0.127, "150 K": 0.133, "200 K": 0.136, "250 K": 0.137, "300 K": 0.138, "400 K": 0.139, "500 K": 0.139, "600 K": 0.14}}, "dielectric_response": {"method": "Perturbation theory in r²SCAN+rVV10 by our DFT code, on one shifted k-point, with the ions' part from the harmonic modes at Γ. One soft mode can dominate that part in a cell.", "known_error": "These weren't checked against measurements, and defect levels in a quenched cell's gap can inflate them. In 99 chalcogenide cells the electronic constant was a median 6% above that of a method in VASP, and the static one 9%. In this cell, the program warned that the k-points may be too few for this response.", "electronic_dielectric_constant": 11.3, "static_dielectric_constant": 17.3, "mean_born_charges_e": {"Ge": 2.17, "Se": -1.65, "Te": -1.14}}, "run_times": ["r²SCAN+rVV10 relaxation, perturbation theory with a field and Allen–Feldman sums in our DFT code (100 atoms): 1,179 s on 16 vCPUs (AMD EPYC)."]}